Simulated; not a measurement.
{"formula": "C15H12N2O2", "space_group": "P2_1", "property": "electric field gradients and quadrupole couplings", "method": {"name": "r²SCAN+rVV10", "program": "dft", "known_error": "In our tests on 74 crystals, 83 quadrupole couplings of various elements lay typically 10% from the measured ones, and within 25% four times in five, though small ones can be far off."}, "notes": ["The gradients are for atoms at rest. Vzz is the tensor's principal value of largest size. A coupling is the size of eQVzz/h, for the isotope's tabulated quadrupole moment Q (Stone, IAEA, INDC(NDS)-0833, 2021). A site's number counts its element's sites in the structure's order.", "Our tests had no ²H, and no ¹⁴N in a molecule. Where water or a CH₃, NH₃ or NH₄ group turns, a measured coupling is an average, and can be far smaller.", "The remaining notes are on the crystal's structure and ground state.", "In a crystal of molecules, the gap in r²SCAN+rVV10 was typically 35 to 45% narrower than by G₀W₀ in our tests."], "caution": "Some of these results are doubtful; see the notes after them.", "values": {"sites": {"C1": {"Vzz_1e21_V_per_m2": 3.17, "asymmetry": 0.11}, "C2": {"Vzz_1e21_V_per_m2": 3.1, "asymmetry": 0.17}, "C3": {"Vzz_1e21_V_per_m2": 3.06, "asymmetry": 0.05}, "C4": {"Vzz_1e21_V_per_m2": 2.51, "asymmetry": 0.29}, "C5": {"Vzz_1e21_V_per_m2": 2.41, "asymmetry": 0.44}, "C6": {"Vzz_1e21_V_per_m2": -2.94, "asymmetry": 0.08}, "C7": {"Vzz_1e21_V_per_m2": 2.09, "asymmetry": 0.85}, "C8": {"Vzz_1e21_V_per_m2": 2.83, "asymmetry": 0.28}, "C9": {"Vzz_1e21_V_per_m2": -2.8, "asymmetry": 0.07}, "C10": {"Vzz_1e21_V_per_m2": 2.85, "asymmetry": 0.16}, "C11": {"Vzz_1e21_V_per_m2": 2.85, "asymmetry": 0.17}, "C12": {"Vzz_1e21_V_per_m2": -0.28, "asymmetry": 0.96}, "C13": {"Vzz_1e21_V_per_m2": -3.26, "asymmetry": 0.77}, "C14": {"Vzz_1e21_V_per_m2": 4.64, "asymmetry": 0.05}, "C15": {"Vzz_1e21_V_per_m2": 2.6, "asymmetry": 0.65}, "H1": {"Vzz_1e21_V_per_m2": 2.84, "asymmetry": 0.07, "isotope": "2H", "quadrupole_coupling_size_MHz": 0.196, "highest_NQR_line_MHz": 0.151}, "H2": {"Vzz_1e21_V_per_m2": 2.9, "asymmetry": 0.06, "isotope": "2H", "quadrupole_coupling_size_MHz": 0.201, "highest_NQR_line_MHz": 0.153}, "H3": {"Vzz_1e21_V_per_m2": 2.9, "asymmetry": 0.04, "isotope": "2H", "quadrupole_coupling_size_MHz": 0.201, "highest_NQR_line_MHz": 0.153}, "H4": {"Vzz_1e21_V_per_m2": 2.88, "asymmetry": 0.07, "isotope": "2H", "quadrupole_coupling_size_MHz": 0.199, "highest_NQR_line_MHz": 0.153}, "H5": {"Vzz_1e21_V_per_m2": 2.89, "asymmetry": 0.05, "isotope": "2H", "quadrupole_coupling_size_MHz": 0.2, "highest_NQR_line_MHz": 0.152}, "H6": {"Vzz_1e21_V_per_m2": 2.89, "asymmetry": 0.06, "isotope": "2H", "quadrupole_coupling_size_MHz": 0.2, "highest_NQR_line_MHz": 0.153}, "H7": {"Vzz_1e21_V_per_m2": 2.73, "asymmetry": 0.08, "isotope": "2H", "quadrupole_coupling_size_MHz": 0.189, "highest_NQR_line_MHz": 0.145}, "H8": {"Vzz_1e21_V_per_m2": 2.78, "asymmetry": 0.09, "isotope": "2H", "quadrupole_coupling_size_MHz": 0.192, "highest_NQR_line_MHz": 0.149}, "H9": {"Vzz_1e21_V_per_m2": 2.72, "asymmetry": 0.08, "isotope": "2H", "quadrupole_coupling_size_MHz": 0.188, "highest_NQR_line_MHz": 0.145}, "H10": {"Vzz_1e21_V_per_m2": 2.78, "asymmetry": 0.07, "isotope": "2H", "quadrupole_coupling_size_MHz": 0.192, "highest_NQR_line_MHz": 0.147}, "H11": {"Vzz_1e21_V_per_m2": 2.89, "asymmetry": 0.06, "isotope": "2H", "quadrupole_coupling_size_MHz": 0.2, "highest_NQR_line_MHz": 0.153}, "H12": {"Vzz_1e21_V_per_m2": 2.92, "asymmetry": 0.06, "isotope": "2H", "quadrupole_coupling_size_MHz": 0.201, "highest_NQR_line_MHz": 0.154}, "O1": {"Vzz_1e21_V_per_m2": -14.1, "asymmetry": 0.16, "isotope": "17O", "quadrupole_coupling_size_MHz": 8.71, "highest_NQR_line_MHz": 2.6}, "O2": {"Vzz_1e21_V_per_m2": 16.1, "asymmetry": 0.46, "isotope": "17O", "quadrupole_coupling_size_MHz": 9.99, "highest_NQR_line_MHz": 2.89}, "N1": {"Vzz_1e21_V_per_m2": -4.65, "asymmetry": 0.72, "Vzz_axis": "at 89° to its shortest bond (to C)", "isotope": "14N", "quadrupole_coupling_size_MHz": 2.3, "highest_NQR_line_MHz": 2.14}, "N2": {"Vzz_1e21_V_per_m2": 8.99, "asymmetry": 0.96, "Vzz_axis": "at 57° to its shortest bond (to C)", "isotope": "14N", "quadrupole_coupling_size_MHz": 4.44, "highest_NQR_line_MHz": 4.39}}}, "structure": {"cell": {"a": 3.726, "b": 14.109, "c": 10.9, "beta": 96.38}, "sites": [["C", "2a", 0.0249, 0, 0.0039], ["C", "2a", 0.0587, 0.1931, 0.6419], ["C", "2a", 0.0618, 0.2809, 0.585], ["C", "2a", 0.0682, 0.0877, 0.9467], ["C", "2a", 0.098, 0.9166, 0.9464], ["C", "2a", 0.18, 0.0931, 0.8307], ["C", "2a", 0.2043, 0.183, 0.765], ["C", "2a", 0.2117, 0.359, 0.6493], ["C", "2a", 0.2251, 0.9214, 0.8305], ["C", "2a", 0.3545, 0.2618, 0.8295], ["C", "2a", 0.3605, 0.3492, 0.7713], ["C", "2a", 0.3455, 0.8556, 0.7472], ["C", "2a", 0.3738, 0.7544, 0.7633], ["C", "2a", 0.4495, 0.1121, 0.3258], ["C", "2a", 0.4447, 0.9109, 0.6494], ["H", "2a", -0.0017, 0.6523, 0.0078], ["H", "2a", 0.055, 0.7876, 0.51], ["H", "2a", 0.0757, 0.4987, 0.9066], ["H", "2a", 0.0658, 0.6328, 0.4072], ["H", "2a", 0.0599, 0.8479, 0.987], ["H", "2a", 0.2122, 0.4276, 0.6041], ["H", "2a", 0.2547, 0.0938, 0.2471], ["H", "2a", 0.2931, 0.5783, 0.6854], ["H", "2a", 0.3552, 0.0904, 0.4126], ["H", "2a", 0.4699, 0.2534, 0.9248], ["H", "2a", 0.4858, 0.4092, 0.8213], ["H", "2a", 0.4457, 0.3861, 0.4323], ["O", "2a", 0.2889, 0.7096, 0.8515], ["O", "2a", 0.4915, 0.2128, 0.3338], ["N", "2a", 0.2599, 0.0094, 0.776], ["N", "2a", 0.3946, 0.0029, 0.6648]], "relaxed_in": "r²SCAN+rVV10", "starting_structure": "a measured one from the Crystallography Open Database"}, "ground_state": {"method": "r²SCAN+rVV10", "program": "dft", "energy_above_hull_meV_per_atom": 225, "magnetic_order": "none"}, "notes_on_the_results": {"notes": ["By Löwdin's projections, N1's p orbital along the axis of Vzz holds 1.42 electrons, and the two across it 1.15 each on average; N2's p orbital along the axis of Vzz holds 0.97 electrons, and the two across it 1.41 each on average. These counts move charge from anions to cations, so they compare only between sites with like neighbours, and to about 0.03 electron. In our tests such counts followed large changes of a gradient, but not always those of about 10%.", "Where the asymmetry is near 1, Vzz's sign and axis say little.", "The remaining notes are on the crystal's structure and ground state.", "Its volume ends 6% smaller than in the measured structure from which it began. The calculation leaves out thermal and zero-point expansion."]}, "run_times": {"this_property": ["r²SCAN+rVV10 single point with electric field gradients (62 atoms, 80 k-points): 33 s on 16 vCPUs (AMD EPYC).", "r²SCAN+rVV10 single point (62 atoms, 80 k-points): 50 s on 16 vCPUs (AMD EPYC).", "Together these used 22 vCPU-minutes."]}}